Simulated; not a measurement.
{"formula": "Sc5PS4", "space_group": "Immm", "property": "band gap", "method": {"name": "HSE06, without phonons or spin–orbit coupling", "program": "dft", "known_error": "In our tests HSE06 closed several narrow gaps, of up to 0.3 eV, and an optical one of 0.75 eV. A zero can also be false where the real crystal has a lower symmetry."}, "notes": ["The calculation keeps the crystal's symmetry, so it could miss a gap that needs orbitals or charges to order, or atoms to pair."], "values": {"band_gap_eV": 0.0}, "structure": {"cell": {"a": 3.702, "b": 5.224, "c": 18.516}, "sites": [["Sc", "2a", 0, 0, 0], ["Sc", "4i", 0, 0, 0.2007], ["Sc", "4i", 0, 0, 0.4025], ["P", "2d", 0.5, 0, 0.5], ["S", "4j", 0.5, 0, 0.1011], ["S", "4j", 0.5, 0, 0.2999]], "relaxed_in": "r²SCAN", "starting_structure": "a calculated one from the Alexandria database"}, "ground_state": {"method": "r²SCAN", "program": "dft", "energy_above_hull_meV_per_atom": 9, "band_gap_eV": 0.0, "magnetic_order": "none"}, "run_times": {"this_property": ["HSE06 single point with band energies (10 atoms, 100 k-points, bands at 11 k-points): 2.3 min on 16 vCPUs (AMD EPYC)."]}}